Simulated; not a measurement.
{"formula": "LiBa2ReN4", "space_group": "P2_1/m", "property": "point defect", "of": {"defect": "La on Ba's site", "site": ["Ba", "2e", 0.7647, 0.25, 0.946]}, "method": {"name": "r²SCAN supercell at one k-point, searched from several starting structures in PBEsol, relaxed in VASP, given its energies by single points in our DFT code, corrected for its size, and set against HSE06's band edges", "program": "VASP 6.6.1 for the supercells' structures, with our DFT code for their energies, our DFT code for the band edges and the permittivity, and pydefect 0.10.1 for the correction", "known_error": "Twenty donors' levels were 0.15 eV from measured ones on average, but the seven deeper than 0.1 eV were 0.4 off and the worst 1.4; formation energies were 0.5 eV off for Schottky and Frenkel pairs, nearly all in halides, and a like calculation of neutral oxygen vacancies was 0.8 eV off. All those tests but the oxygen vacancies' had VASP's energies for the supercells, and not our DFT code's. The cells weren't relaxed again in our DFT code, which would usually change the energies only slightly."}, "notes": ["Charges from +1 to −1 were calculated, in a supercell of 64 atoms whose images lie 10.1 Å apart. There, at one mean-value k-point, away from Γ, VASP relaxed eleven defect structures with PBEsol, and then, with r²SCAN, the best at each charge that the defect held. A relaxation stops, often at its first step in the second functional, once it is predicted to gain under 4 meV more in the first or 8 meV in the second, and that gain is counted. One that runs out of steps may have up to 50 meV left. The size correction (after Kumagai and Oba) uses a static permittivity of 12.5 to 14.1 by axis. Of two sites it is on the one that is lowest at a charge of +1, by 0.51 eV in PBEsol. Its other charges were started only there, and on another site its levels may differ.", "The remaining notes are on the crystal's structure and ground state.", "The gap in r²SCAN is typically 20 to 30% too narrow, by our tests."], "caution": "Some of these results are doubtful; see the notes after them.", "values": {"host_band_gap_eV": 2.82, "stable_charges": [1, 0], "further_charges_may_be_stable": true, "transition_levels": [{"charges": "+1/0", "above_valence_band_eV": 2.77, "below_conduction_band_eV": 0.05, "kind": "shallow donor"}], "formation_energy_with_fermi_level_at_valence_band_top_eV": {"+1": -2.25, "0": 0.52}, "formation_energy_with_fermi_level_in_mid_gap_eV": -0.84, "growth_for_these_energies": {"favours_the_defect": "most", "chemical_potentials_from_elements_at_0_K_eV": {"La": -1.89, "Ba": -1.35}, "in_equilibrium_with": ["solid Li₅ReN₄ from the Materials Project", "solid LaN from our own calculations", "solid La₃ReN₅ from Alexandria", "solid LaReN₂ from Alexandria"]}}, "structure": {"cell": {"a": 6.54, "b": 6.002, "c": 7.485, "beta": 109.71}, "sites": [["Li", "2e", 0.15, 0.25, 0.3644], ["Ba", "2e", 0.6912, 0.25, 0.4217], ["Ba", "2e", 0.7647, 0.25, 0.946], ["Re", "2e", 0.2073, 0.25, 0.7861], ["N", "2e", 0.3727, 0.25, 0.0337], ["N", "2e", 0.3793, 0.25, 0.6343], ["N", "4f", 0.032, 0.0077, 0.7347]], "relaxed_in": "r²SCAN", "starting_structure": "a calculated one from the Materials Project"}, "ground_state": {"method": "r²SCAN", "program": "our DFT code", "energy_above_hull_meV_per_atom": 0, "magnetic_order": "none"}, "notes_on_the_results": {"notes": ["Aligned by the mean electrostatic potential, HSE06's valence-band top lies 0.46 eV below r²SCAN's, and its conduction-band bottom 0.23 eV above r²SCAN's, whose gap is 2.13 eV with the supercell's settings. These values leave out spin–orbit coupling, which hardly changes the ground state's gap. Unless it is said below, a deep level stays put while those edges move, so its depth changes by that edge's shift.", "The formation energies and levels are from single points in our DFT code with r²SCAN, at the same k-point, on the structures that VASP relaxed: the perfect cell's and the defect's at a charge of +1. The elements' energies are our DFT code's too, as the chemical potentials are. The structures, the spins, the orbitals that decide which states count and the band masses are VASP's. So are r²SCAN's own gap and band edges above.", "The level (+1/0) is shallow: no deeper state of its electron was found by a search that began in PBEsol, and a hydrogen-like model with a calculated band mass of 0.69 free-electron masses binds it by roughly 0.052 eV.", "At a charge of +1, it has 8 N at 2.54 to 3.18 Å and 1 Li at 3.21 Å, where Ba had 8 N at 2.78 to 3.15 Å and 1 Li at 3.29 Å.", "Where La has a partly filled d or f shell, its levels are less sure, since r²SCAN misplaces such a shell. At a charge of −1 the extra electrons spread widely from each of the search's usual starting structures that settled in PBEsol, whose conduction band lies too low. So four distorted starting structures were relaxed again at a k-point where that band lies 0.49 eV higher. None gave a settled structure with those electrons localised in the gap. A DX centre isn't ruled out.", "N₂ is taken as no richer than at 1000 K and 1 bar, and all else is at 0 K. With the Fermi level less than 2.25 eV above the valence-band top its energy is below zero, so it would form until it had pushed the Fermi level back.", "Only the nearest neighbours are listed, so longer bonds may be left out. HSE06 often makes so wide a gap too narrow, by a few tenths of an eV or, in the widest, by over 2 eV, so levels may lie further from one edge or both than is given, and one just inside the true gap may be missed. The edges' error also passes into the formation energies of charged states, and of those with a shallow or localised carrier."]}, "run_times": {"this_property": ["Our DFT code, r²SCAN single point (16 atoms, 36 k-points): 10 s on 4 vCPUs (AMD EPYC).", "Our DFT code, HSE06 single point with band energies (16 atoms, 36 k-points, bands at 2 k-points): 1.7 min on 16 vCPUs (AMD EPYC).", "Our DFT code, r²SCAN single point with band energies (16 atoms, 80 k-points, bands at 4 k-points): 13 s on 4 vCPUs (AMD EPYC).", "Our DFT code, r²SCAN DFPT Γ-point phonons, permittivity and Born charges with their ground state (16 atoms, 60 k-points, further k-points of its own for the field's response): 42 s on 16 vCPUs (AMD EPYC).", "pydefect, finite-size charge corrections, 12 runs: 2 s each on 4 vCPUs (Intel Xeon), summing to 24 s.", "Our DFT code, r²SCAN single point, 2 runs (64 atoms, 1 k-point): 30 s (charged cell) and 55 s on 4 vCPUs (Intel Xeon).", "Its runs, timed or not, include those on the perfect crystal, and any on an element, but not those behind its hull of competing phases."]}}